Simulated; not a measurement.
{"material": "amorphous Si₂₈Ge₁₉Se₄₀S₁₃", "nominal_atomic_percent": {"Ge": 19.0, "S": 13.0, "Se": 40.0, "Si": 28.0}, "how_its_cells_were_made": "A learned potential (a NEP) cooled 6 melts of about 100 atoms (starting temperature 1200 K) at 0.7 K/ps, under 0.3 GPa, and another, PET-MAD, annealed them. VASP, in r²SCAN+rVV10 without spin, then relaxed each glass's atoms and volume at 0 K. The melts were cooled under a load, which was chosen to bring six trial glasses near their measured densities. So fast a quench leaves more disorder than a real glass has, and the composition may really crystallise or unmix.", "cell": "Number 1 of 6. One cell's values scatter about the glass's.", "atoms_in_the_cell": {"Ge": 19, "S": 13, "Se": 40, "Si": 28}, "structure": {"method": "A learned potential's quench, last relaxed in r²SCAN+rVV10 by our DFT code.", "cubic_cell_side_angstrom": 13.764, "positions_angstrom": {"Ge": [[7.43, 12.2, 3.12], [13.07, 10.9, 0.79], [9.09, 3.17, 6.31], [13.67, 13.43, 1.32], [12.1, 5.69, 1.16], [0.48, 6.56, 1.98], [11.0, 0.28, 8.69], [7.86, 9.88, 4.19], [0.38, 1.24, 10.09], [0.39, 1.9, 0.11], [1.99, 5.06, 3.34], [3.39, 10.72, 2.43], [7.35, 1.03, 3.54], [12.35, 3.15, 1.31], [9.14, 11.05, 11.51], [3.97, 6.11, 7.01], [6.48, 8.15, 5.52], [3.8, 8.43, 1.29], [9.88, 13.28, 10.89]], "S": [[7.91, 3.94, 12.94], [5.58, 11.04, 11.3], [7.38, 8.38, 2.57], [6.01, 1.45, 5.42], [3.44, 6.92, 10.7], [7.73, 8.03, 10.84], [2.57, 0.64, 7.54], [2.27, 3.96, 8.93], [0.77, 9.86, 11.12], [13.59, 12.05, 8.77], [8.12, 4.67, 8.55], [10.98, 2.8, 11.63], [12.48, 13.54, 3.25]], "Se": [[3.11, 10.83, 8.66], [3.01, 10.98, 13.7], [10.39, 6.16, 2.77], [4.82, 1.54, 13.41], [12.78, 7.94, 5.55], [4.18, 6.28, 2.99], [11.81, 7.48, 13.22], [10.14, 12.02, 7.46], [5.62, 0.08, 8.82], [7.71, 6.09, 5.06], [10.21, 9.63, 4.56], [9.71, 7.9, 7.69], [8.8, 1.51, 8.21], [3.21, 2.99, 3.19], [0.65, 7.29, 8.49], [5.8, 11.52, 1.45], [1.15, 12.08, 5.56], [5.43, 3.31, 10.48], [8.12, 0.65, 12.46], [6.87, 10.55, 8.22], [10.99, 9.79, 10.67], [6.02, 7.47, 7.88], [5.1, 4.04, 6.9], [12.8, 3.42, 3.7], [4.82, 12.01, 5.56], [0.45, 4.91, 11.81], [1.57, 5.12, 5.74], [1.92, 13.47, 11.37], [12.94, 1.29, 6.53], [10.11, 2.25, 1.48], [10.71, 6.03, 10.43], [9.35, 12.19, 1.6], [0.44, 10.28, 2.89], [5.63, 8.11, 13.47], [2.53, 8.84, 5.42], [2.3, 13.44, 2.06], [9.52, 0.76, 4.79], [3.73, 4.86, 13.58], [11.59, 13.15, 12.53], [11.24, 4.36, 6.98]], "Si": [[1.06, 9.9, 13.26], [9.47, 2.47, 13.1], [0.67, 13.46, 7.32], [10.96, 8.38, 2.79], [11.06, 9.33, 0.66], [9.04, 10.46, 0.1], [6.28, 13.47, 6.6], [1.72, 7.73, 0.24], [1.48, 11.64, 10.12], [6.84, 5.46, 7.06], [12.64, 1.39, 12.04], [10.02, 5.71, 8.28], [4.23, 7.38, 5.0], [2.13, 1.07, 3.86], [7.3, 10.1, 10.43], [2.96, 13.46, 5.63], [9.73, 8.03, 9.98], [5.14, 11.65, 9.27], [2.29, 6.15, 12.38], [6.95, 9.56, 0.86], [13.24, 8.28, 3.34], [2.52, 6.07, 8.99], [1.67, 3.17, 10.87], [6.57, 2.43, 12.22], [8.67, 13.51, 6.67], [3.76, 3.11, 12.09], [13.54, 1.29, 4.28], [1.02, 7.29, 6.25]]}}, "density": {"method": "The volume that VASP's r²SCAN+rVV10 gave after the learned potential's quench.", "known_error": "It was about 4% under the measured density in 32 chalcogenide glasses and films.", "g_per_cm3": 3.66}, "thermal_conductivity": {"method": "Calculated by the harmonic theory of Allen and Feldman, in r²SCAN+rVV10 without spin, by our plane-wave PAW DFT code. That relaxed the cell's atoms again at its volume, to 0.003 eV/Å, and found its force constants by perturbation theory, at 300 eV and Γ. They were interpolated to 4×4×4 wavevectors, with the long-ranged forces of the Born charges. A mode's diffusivity sums its couplings to the others by the heat flux, and we gave that sum's delta function a Gaussian's standard deviation of 0.57 meV, which is four spacings of the lower half of the modes. The modes have Bose–Einstein statistics, and the structure is frozen at every temperature. Anharmonicity, the long free paths of sound waves, any electrons' heat and a film's interfaces are left out.", "known_error": "It usually reads low, and it failed its check on changes. For about 35 chalcogenide glasses and films at room temperature, it gave a median of about 0.75 of the measured value, and 0.6 to 1.15 for eight in ten. Most bulk selenides read about 0.7, as did Ge₂Sb₂Te₅, the best-measured film, while one laboratory's films and two Te-rich glasses mostly read high. It followed the changes among bulk Ge–Ga–Se glasses, but among like tellurides it did worse than assuming none. Other temperatures are unchecked, and many such glasses soften or crystallise below 600 K.", "at_300_k_w_per_m_k": 0.195, "along_x_y_and_z_at_300_k_w_per_m_k": [0.207, 0.193, 0.185], "by_temperature_w_per_m_k": {"100 K": 0.164, "150 K": 0.18, "200 K": 0.188, "250 K": 0.192, "300 K": 0.195, "400 K": 0.198, "500 K": 0.199, "600 K": 0.2}}, "dielectric_response": {"method": "Perturbation theory in r²SCAN+rVV10 by our DFT code, on one shifted k-point, with the ions' part from the harmonic modes at Γ. One soft mode can dominate that part in a cell.", "known_error": "These weren't checked against measurements, and defect levels in a quenched cell's gap can inflate them. In 99 chalcogenide cells the electronic constant was a median 6% above that of a method in VASP, and the static one 9%. In this cell, the program warned that the k-points may be too few for this response.", "electronic_dielectric_constant": 7.7, "static_dielectric_constant": 13.5, "mean_born_charges_e": {"Ge": 1.45, "S": -1.66, "Se": -1.5, "Si": 1.93}}, "run_times": ["r²SCAN+rVV10 relaxation, perturbation theory with a field and Allen–Feldman sums in our DFT code (100 atoms): 751 s on 16 vCPUs (AMD EPYC)."]}